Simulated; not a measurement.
{"fragment": "IrF", "formula": "IrF", "covered_by": "H*, 6 in the cell, or 5.5 a nm²", "face": "Ir(211)", "about": "Part of a network of reactions for the thermal atomic layer deposition of Ir on itself. The slab was cut from the crystal at rev-vdW-DF2's lattice (a = 3.859 Å), and is 8.5 Å thick, with its lowest 50% of atoms held. It has (111) terraces three atoms wide, between (100) steps. In rev-vdW-DF2's tests of this slab with Cl, CO and an adatom, a finer k-mesh than the energies' moved an energy of adsorption by up to 0.008 eV (0.4%), a wider cell (where the site was the same) by 0.009 eV (0.5%), and more held layers by 0.02 eV (1.2%), where the percentages are of those energies' mean size.", "method": "Plane-wave PAW DFT in our DFT code. rev-vdW-DF2 made the structures and vibrations, from starts that learned potentials proposed, and r²SCAN+rVV10, optB88-vdW and RPBE are single points on those structures. optB88-vdW is close kin to rev-vdW-DF2, so their agreement shows little. RPBE has no dispersion, so it binds large fragments too weakly, to the slab and to each other. A star marks what is adsorbed. Energies are electronic, with no zero-point energy unless they say so. PET-MAD ran with D3 dispersion. The slab is Ir72, with its lowest 36 atoms held, in a cell of 1.09 nm² by 25 Å, with a dipole correction. Its k-mesh is 2×2 shifted for structures and 3×3 shifted for energies, which are extrapolated from a Gaussian smearing of 0.2 eV. Each energy had a search for lower electronic states. rev-vdW-DF2's also tested for a magnet, and the other methods have spin only where it found one. In a bond or a structure the slab's atoms are marked (s) and the layer's (l), and z is from the slab's highest atom under the layer alone. Atoms count as bonded within 1.22 times the sum of their covalent radii plus 0.1 Å, and hollows of different stacking aren't told apart. Wavenumbers are with the slab held still, so by the reduced mass the stretch of a bond to one of its atoms is too low, by up to about half where that atom is much the lighter. The layer is held still too, so the stretch of a heavy atom's bond to one of its light atoms can be several times too low. The layer's copies are spectators, and whatever the equation names is added to them. Every structure has that same count, which stay whole on the slab but are arranged anew, and its energy is taken against the layer alone, as its own search arranged it, which needn't be the lowest way. What is added can squeeze the spectators into the rest of a small cell, which can cost more than on a wide face at this coverage. Only a metal atom that is added, bare or in a complex, may bond to spectators, and not if one of its ligands is their like. Any other bond to one counts as another species, and so as another step. Whether such a layer would form, or last at a process's temperature, isn't tested here.", "the_layer_alone_in_rev-vdW-DF2": {"copies_by_their_bonds": {"H to 2 Ir": 6}}, "known_errors": ["Against 9 binding energies of H, O and small molecules on Ru, Rh and Ir, derived from measurements, the mean absolute error was 0.33 eV (29% of the mean size) in rev-vdW-DF2, 0.49 (43%) in r²SCAN+rVV10, 0.33 (29%) in optB88-vdW and 0.29 (25%) in RPBE. In rev-vdW-DF2, all of them were too strong. RPBE's error is mostly that of NH₃ and two alkanes, which it binds too weakly or not at all. In rev-vdW-DF2, 7 differences between them of over 0.2 eV (0.61 on average) were 25% off, and 100% had the right sign. So rev-vdW-DF2 missed our pass mark (0.2 eV and 25%, with differences under 50% off and 85% right in sign). Trends between faces are barely tested. No measured case had a halogen, a precursor or a large ligand, or was on Mo or a compound.", "In all 26 whole reactions that were checked against tabulated enthalpies (of metal halides, carbonyls and RuO₄), all four methods put the way from the gaseous precursor to the film too far uphill, by a mean 1.6 to 1.9 eV a molecule (47% to 57% of the mean size). Their spread doesn't show this error, and how it's shared among the steps is unknown.", "That check is of clean faces. Among spectators only two values were checked, water's binding among O on Ru and CO's barrier to burning among O on Rh (with 0.44 of a layer, against the measured 0.5), and the mean absolute error was 0.18 eV (20% of the mean size) in rev-vdW-DF2, 0.33 (37%) in r²SCAN+rVV10, 0.18 (21%) in optB88-vdW and 0.27 (30%) in RPBE. These are too few for a pass.", "A lower arrangement may exist. A fragment that is no step's reactant has seldom had such a start.", "Of 161 random states and tops on covered faces, a search twice as long from another seed found one lower by over 0.1 eV for 29 (18%), by 1.12 eV at most, and only a higher one for 25. It found one for 1 of the 2 that had none.", "In 14 random cases with no spin in the narrower cells, VASP's r²SCAN+rVV10 gave the saddles' heights over their two ends within 0.008 eV of this program's on average (1.0% of their mean size), and 0.04 eV at worst."], "search": "The learned potential PET-MAD relaxed 68 starts, and then 32 changes to the lowest. Another learned potential relaxed the lowest again. DFT relaxed 5 of the proposed structures.", "reaction": "Ir(solid) + HF(g) → IrF* + 0.5 H2(g)", "its_energy_eV": {"covered": {"rev-vdW-DF2": 0.35, "r²SCAN+rVV10": 0.28, "optB88-vdW": 0.29, "RPBE": 0.49, "range": "0.21 eV, 60% of their mean size (0.07 eV without RPBE)", "signs": "agree"}, "clean": {"rev-vdW-DF2": -0.24, "r²SCAN+rVV10": -0.35, "optB88-vdW": -0.31, "RPBE": -0.16}}, "rise_from_the_clean_face_eV": {"rev-vdW-DF2": 0.59, "r²SCAN+rVV10": 0.63, "optB88-vdW": 0.6, "RPBE": 0.65, "range": "0.06 eV, 10% of their mean size (0.04 eV without RPBE)", "signs": "agree"}, "in_rev-vdW-DF2": {"bonded": "Ir to 5 Ir", "bonded_on_the_clean_face": "Ir to 5 Ir", "bonds_to_the_slab_Å": {"Ir1–Ir(s)": [2.55, 2.56, 2.64, 2.64, 2.74]}, "own_bonds_Å": {"Ir1–F2": 1.89}, "bader_charge_e": -0.13, "bader_charges_e": {"Ir1": 0.41, "F2": -0.54}, "work_function_eV": {"the_layer_alone": 5.71, "with_it": 6.01}, "wavenumbers_cm-1": "58 67 96 123 143 596", "to_the_nearest_spectators_Å": ["Ir1–H(l) 3.28", "Ir1–H(l) 3.38", "Ir1–H(l) 4.13"], "structure_Å": "Ir1 0.00 0.00 0.74; F2 0.15 0.22 2.61; Ir(s) -0.97 0.99 -1.40; Ir(s) 1.18 -0.76 -1.40; Ir(s) 1.47 1.80 -0.71; Ir(s) -2.39 -0.83 0.01; Ir(s) -0.30 -2.51 0.01; H(l) 1.06 -3.09 1.08; H(l) -3.35 0.22 1.15; H(l) -3.40 2.29 0.26"}, "run_times": ["a search for a fragment's layers with the learned potential PET-MAD (98 atoms): 2,523 s on 16 vCPUs (AMD EPYC).", "anneals by molecular dynamics, and relaxations with a learned potential, and not DFT (78 atoms): 129 s on one shared H100.", "relaxations with a learned potential, and not DFT, 2 runs (78 to 80 atoms): 1 s each on one shared H100.", "rev-vdW-DF2 relaxation of a slab in our DFT code, 9 runs (78 to 80 atoms): 43 to 452 s each on 16 vCPUs (AMD EPYC, Intel Xeon).", "rev-vdW-DF2 single point on a slab in our DFT code, with a search for lower electronic states, 4 runs (78 to 80 atoms): 31 to 1,057 s each on 16 vCPUs (AMD EPYC, Intel Xeon).", "a search for a fragment's poses with the learned potential PET-MAD (74 atoms): 228 s on 16 vCPUs (Intel Xeon).", "a search for a fragment's poses among spectators with the learned potential PET-MAD (80 atoms): 233 s on 16 vCPUs (AMD EPYC).", "r²SCAN+rVV10 single point on a slab in our DFT code, with a search for lower electronic states, 2 runs (78 to 80 atoms): 154 to 396 s each on 16 vCPUs (AMD EPYC).", "optB88-vdW single point on a slab in our DFT code, with a search for lower electronic states, 2 runs (78 to 80 atoms): 61 to 69 s each on 16 vCPUs (AMD EPYC).", "RPBE single point on a slab in our DFT code, with a search for lower electronic states, 2 runs (78 to 80 atoms): 33 to 45 s each on 16 vCPUs (AMD EPYC).", "rev-vdW-DF2 force constants of an adsorbate by finite differences in our DFT code (80 atoms): 279 s on 16 vCPUs (AMD EPYC)."]}